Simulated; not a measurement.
{"material": "amorphous Hf₈₀Ti₂₀ oxide", "family": "amorphous high-κ oxides", "design": {"base": "Hf", "second": "Ti", "second_percent": 20, "third": null, "third_percent": 0, "fourth": null, "fourth_percent": 0, "nitrogen": 0}, "nominal_atomic_percent": {"Hf": 26.67, "O": 66.67, "Ti": 6.67}, "method": "One cell of this glass, which learned potentials quenched from the melt and DFT then relaxed. One cell's values scatter about the glass's. Springs kept the hot anions from pairing. So fast a quench leaves more disorder than a real glass has, and the composition may really crystallise or unmix. VASP then calculated the cells in r²SCAN+rVV10 at one k-point, without spin. A cell counts as relaxed if no force is over 0.15 eV/Å. A learned potential proposes how the ions follow a strain or a field, and directions in which it slides are pinned. That can leave one cell's modulus a fifth too high. The moduli are Voigt's averages, an upper bound. Neighbours are counted within 1.32 times the cation's usual distance to its three nearest anions, and their means are over the cations. The mean bond length averages each kind of bond's median. The formation energy is from the elements' crystals and molecules, whose runs had their own cutoff and k-meshes, with no correction. The electrons' responses are plain r²SCAN's. The spectrum is of independent electrons on a finer mesh, with the empty bands raised by HSE06's shift. Tauc's line is fitted where α is 30,000 to 200,000 per cm, and no gap is given where it ends well below the cells' lowest transitions. The index is at 633 nm, from ε∞ in a finite field, with that spectrum's dispersion.", "check_against_measurements": {"summary": "Against measurements on dense films and bulk glasses of oxides and oxynitrides, this method's mean error, and its root-mean-square error in a change, were: density 1% low and 5% (45 cases); Young's modulus 18% low and 21% (29 cases); index 1% high and 3% (34 cases); dielectric constant κ 3% low and 37% (76 cases); Tauc gap 13% low and 23% (31 cases, and 1 with no value). Over amorphous materials of all sorts, they were 1% high and 2% for 50 bond lengths, and 1% high and 13% for 53 coordination numbers. No formation energy or thermal conductivity was compared.", "properties": {"density": {"bar": "met", "least_change_taken_as_resolved": "12%"}, "Young's modulus": {"bar": "missed, with an error in a change of 21% (23% among films), against a bar of 11% and 64% for predicting no change", "least_change_taken_as_resolved": "26%"}, "refractive index": {"bar": "missed, with an error in a change of 4.1% among films, against a bar of 3.5% and 19% for predicting no change", "least_change_taken_as_resolved": "7%"}, "dielectric constant κ": {"bar": "missed, with an error in a change of 37% (45% among films), against a bar of 15% and 90% for predicting no change", "least_change_taken_as_resolved": "57%"}, "Tauc gap": {"bar": "missed, with an error in a change of 23%, against a bar of 9% and 39% for predicting no change", "least_change_taken_as_resolved": "26%"}, "mean bond length": {"bar": "missed, with an error in a change of 2.7% among films, against a bar of 2% and 22% for predicting no change", "least_change_taken_as_resolved": "4%"}, "mean coordination number": {"bar": "missed, with an error in a change of 13% (15% among films), against a bar of 10% and 69% for predicting no change", "least_change_taken_as_resolved": "17%"}}}, "atoms_in_the_cell": {"Hf": 27, "O": 68, "Ti": 7}, "density_g_per_cm3": 8.489, "youngs_modulus_gpa": 144.798, "mean_coordination": 6.235, "mean_bond_length_angstrom": 2.073, "formation_energy_ev_per_atom": -3.638, "static_dielectric_constant": 20.477, "refractive_index": 2.167, "tauc_gap_ev": 4.099, "bulk_modulus_gpa": 135.55, "shear_modulus_gpa": 54.766, "electronic_dielectric_constant": 4.529, "hse06_gap_between_levels_at_gamma_ev": 3.959, "failures": [], "structure_from_the_learned_potential": {"cubic_cell_side_angstrom": 10.711, "positions_angstrom": {"Hf": [[6.827, 1.205, 2.278], [9.894, 1.982, 7.728], [3.369, 0.94, 2.362], [9.901, 7.332, 1.022], [5.028, 6.806, 0.185], [2.753, 1.69, 7.392], [2.231, 8.288, 2.097], [8.337, 3.457, 0.236], [1.458, 10.169, 10.127], [2.698, 3.854, 4.047], [8.97, 10.452, 4.406], [1.425, 0.154, 4.834], [0.811, 7.317, 5.014], [3.639, 3.16, 0.262], [10.405, 5.076, 3.032], [5.041, 10.196, 10.6], [6.69, 8.207, 2.74], [0.668, 4.472, 6.671], [8.228, 3.188, 5.005], [5.608, 4.559, 2.573], [4.439, 7.154, 4.912], [8.149, 6.861, 5.584], [7.654, 4.9, 8.08], [0.132, 2.064, 1.933], [5.964, 2.329, 7.949], [8.899, 0.146, 10.501], [3.79, 4.85, 7.869]], "O": [[1.769, 7.945, 6.765], [6.168, 8.318, 9.563], [5.716, 0.503, 8.865], [7.747, 2.584, 7.041], [5.124, 0.866, 3.53], [8.563, 8.861, 5.744], [2.634, 3.681, 6.333], [1.021, 1.093, 6.564], [2.093, 1.878, 1.139], [2.428, 10.079, 3.181], [3.095, 9.988, 0.746], [6.682, 3.978, 4.083], [6.938, 3.557, 9.502], [5.693, 4.44, 7.462], [3.982, 2.992, 8.899], [7.511, 10.051, 3.051], [0.047, 0.425, 0.567], [2.523, 0.724, 9.083], [7.769, 9.757, 8.371], [2.394, 1.831, 4.023], [8.771, 1.851, 9.488], [10.314, 10.662, 8.712], [9.589, 4.225, 8.467], [4.08, 6.537, 9.004], [4.177, 5.319, 3.939], [1.241, 3.822, 2.625], [3.975, 3.224, 2.446], [9.267, 0.513, 6.307], [9.728, 8.079, 8.228], [0.181, 9.236, 4.782], [8.588, 7.858, 2.393], [7.812, 1.421, 4.146], [9.297, 5.34, 1.388], [5.046, 8.987, 4.06], [7.772, 6.076, 9.894], [6.973, 0.078, 0.542], [10.124, 3.121, 5.99], [2.639, 7.617, 4.102], [1.663, 5.456, 8.226], [9.493, 3.36, 3.36], [0.978, 2.965, 8.293], [0.667, 6.931, 2.565], [8.872, 8.712, 10.57], [8.149, 4.955, 6.106], [3.204, 10.604, 5.89], [4.823, 4.758, 0.451], [6.188, 6.364, 1.861], [3.65, 6.285, 6.505], [0.744, 8.684, 0.821], [1.233, 5.177, 4.774], [2.153, 4.344, 10.549], [4.142, 9.339, 8.83], [0.04, 6.279, 9.982], [5.448, 8.71, 1.217], [4.783, 1.304, 0.856], [6.822, 3.173, 1.568], [1.786, 8.384, 9.112], [6.508, 6.982, 4.475], [4.797, 8.44, 6.658], [4.639, 1.856, 6.574], [8.771, 1.645, 1.374], [7.45, 6.949, 7.52], [10.566, 6.359, 6.67], [6.254, 10.492, 6.282], [10.437, 3.334, 0.292], [10.543, 0.76, 3.543], [3.363, 7.086, 1.096], [9.667, 6.429, 4.368]], "Ti": [[5.845, 9.58, 7.848], [4.878, 10.538, 5.111], [7.906, 7.747, 9.239], [9.251, 9.683, 7.393], [0.605, 7.137, 8.353], [3.362, 7.927, 7.844], [0.585, 4.405, 9.731]]}}, "structure_relaxed_by_dft": {"cubic_cell_side_angstrom": 10.689, "positions_angstrom": {"Hf": [[6.818, 1.222, 2.272], [9.879, 1.973, 7.71], [3.358, 0.936, 2.365], [9.87, 7.32, 1.014], [5.008, 6.792, 0.189], [2.753, 1.676, 7.376], [2.218, 8.278, 2.092], [8.315, 3.486, 0.247], [1.446, 10.161, 10.119], [2.699, 3.848, 4.041], [8.938, 10.41, 4.392], [1.407, 0.161, 4.829], [0.803, 7.3, 4.991], [3.637, 3.142, 0.27], [10.397, 5.066, 3.02], [5.019, 10.185, 10.57], [6.666, 8.196, 2.73], [0.659, 4.469, 6.648], [8.216, 3.166, 4.987], [5.59, 4.566, 2.572], [4.418, 7.152, 4.91], [8.123, 6.837, 5.551], [7.645, 4.88, 8.044], [0.12, 2.06, 1.931], [5.956, 2.324, 7.942], [8.863, 0.155, 10.478], [3.772, 4.83, 7.855]], "O": [[1.762, 7.923, 6.752], [6.157, 8.276, 9.553], [5.718, 0.498, 8.838], [7.74, 2.587, 7.03], [5.115, 0.886, 3.514], [8.542, 8.832, 5.734], [2.637, 3.664, 6.321], [1.007, 1.075, 6.575], [2.084, 1.87, 1.139], [2.414, 10.056, 3.191], [3.079, 9.957, 0.754], [6.661, 3.963, 4.079], [6.925, 3.551, 9.483], [5.682, 4.432, 7.444], [3.994, 2.972, 8.874], [7.498, 10.036, 3.012], [0.034, 0.43, 0.577], [2.553, 0.716, 9.078], [7.759, 9.724, 8.358], [2.379, 1.827, 4.022], [8.763, 1.858, 9.466], [10.298, 10.634, 8.701], [9.597, 4.217, 8.414], [4.067, 6.513, 8.996], [4.162, 5.319, 3.928], [1.25, 3.816, 2.616], [3.968, 3.211, 2.444], [9.232, 0.507, 6.296], [9.704, 8.059, 8.225], [0.164, 9.218, 4.782], [8.579, 7.846, 2.416], [7.779, 1.403, 4.147], [9.262, 5.322, 1.385], [5.039, 8.992, 4.078], [7.813, 6.042, 9.867], [6.943, 0.093, 0.531], [10.115, 3.101, 5.962], [2.631, 7.611, 4.094], [1.658, 5.456, 8.198], [9.468, 3.35, 3.341], [0.99, 2.956, 8.269], [0.658, 6.922, 2.563], [8.839, 8.691, 10.552], [8.143, 4.938, 6.079], [3.193, 10.587, 5.891], [4.809, 4.75, 0.46], [6.199, 6.358, 1.84], [3.637, 6.27, 6.501], [0.729, 8.672, 0.812], [1.238, 5.172, 4.76], [2.165, 4.326, 10.49], [4.146, 9.316, 8.814], [0.047, 6.261, 9.964], [5.42, 8.701, 1.214], [4.755, 1.312, 0.837], [6.799, 3.184, 1.563], [1.788, 8.381, 9.092], [6.478, 6.961, 4.452], [4.795, 8.4, 6.663], [4.647, 1.838, 6.541], [8.745, 1.653, 1.37], [7.438, 6.924, 7.492], [10.534, 6.358, 6.652], [6.255, 10.454, 6.272], [10.415, 3.335, 0.293], [10.509, 0.76, 3.547], [3.345, 7.054, 1.111], [9.65, 6.402, 4.358]], "Ti": [[5.843, 9.546, 7.835], [4.871, 10.564, 5.108], [7.893, 7.716, 9.21], [9.245, 9.659, 7.373], [0.611, 7.127, 8.33], [3.354, 7.899, 7.84], [0.581, 4.397, 9.705]]}}, "run_times": ["melt and quench on the learned potential PET-MAD-S 1.6 (with VASP's single points, to correct its pressure), 6 runs (99 to 102 atoms): 4,249 to 9,764 s each on 4 vCPUs (AMD EPYC, Intel Xeon).", "r²SCAN+rVV10 relaxation in VASP, 6 runs (99 to 102 atoms): 347 to 1,188 s each on 16 vCPUs (AMD EPYC, Intel Xeon).", "r²SCAN response to a field in VASP, 4 runs (99 to 102 atoms): 1,578 to 2,287 s each on 16 vCPUs (AMD EPYC).", "r²SCAN+rVV10 force constants in VASP, 4 runs (99 to 102 atoms): 641 to 985 s each on 16 vCPUs (Intel Xeon).", "r²SCAN+rVV10 elastic constants in VASP, 6 runs (99 to 102 atoms): 1,037 to 2,859 s each on 16 vCPUs (AMD EPYC, Intel Xeon).", "HSE06 levels in VASP, 4 runs (99 to 102 atoms): 203 to 519 s each on 16 vCPUs (AMD EPYC, Intel Xeon).", "r²SCAN optical spectrum in VASP, 4 runs (99 to 102 atoms): 660 to 1,382 s each on 16 vCPUs (AMD EPYC, Intel Xeon)."]}